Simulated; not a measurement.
{"material": "amorphous SiO₂/largely crystalline HfO₂ with an oxide layer of 50% Mg and 50% Sc", "family": "dipole layers between amorphous silica and largely crystalline hafnia", "design": {"dopant": "Sc", "codopant": "Mg", "share": 50}, "added_cations_1e14_per_cm2": {"Mg": 3.63, "Sc": 3.63}, "method": "Learned potentials made this structure. NEP89 quenched the two films, and PET-MAD relaxed them, and then, with every mass set to 25 u, melted the middle of the stack at 5000 K, held it at 3200 K for 4.5 ps, cooled it to 1400 K in 9 ps and then to 100 K, and relaxed it. r²SCAN at 500 eV (PAW, Γ point, dipole correction) then relaxed it for up to 12 steps, towards 0.12 eV/Å. Atoms tagged 0 stayed where the potentials put them, and those tagged 2 moved as one body. The undoped stacks' and crystalline oxides' values were calculated beforehand in the DFT code, with the same PAW files. A threshold shift is the vacuum step of a blank, which is the same stack with a layer of HfO₂, less this stack's.", "check_against_measurements": "This method missed its check: for six elements, differences between mean shifts were 0.32 V off, where 0.25 was allowed and predicting no change gives 0.44. That supports a large change's direction, and not its size. The other quantities are unchecked. Measured with Sc alone, in other stacks: −0.05 V for a whole film of its oxide, with fixed charge taken out (Adachi et al., ECS Transactions 11(4), 157, 2007).", "limits": "There is no silicon channel, gate metal or fixed charge, and the layer was put at the interface by hand. The potentials have no explicit long-range electrostatics. PET-MAD's energies favour large dipoles more than r²SCAN's do, so it probably exaggerates differences between layers. The slab's free faces can set its gap. The melt's height is fixed by an assumed volume for each oxide, which the added thickness mostly repeats.", "note": "This is one small glass. Its step scatters from glass to glass by 0.6 to 1.2 V, depending on the layer, so only the mean of many is a prediction. A state's shares are as the DFT code divides it among the atoms, and another division would give other shares.", "zero_of_the_shifts": "The blank only adds HfO₂ to HfO₂, which should shift nothing, yet its vacuum step lies 0.26 ± 0.05 V from that of the stack with no layer, for an unknown cause. So the zero of these shifts is unsure by about that much, and those from the blank were mostly more negative than the measured ones.", "threshold_shift_of_all_cells_V": {"mean": -0.277, "standard_error": 0.072, "cells": 128, "mean_from_the_stack_with_no_layer": -0.012}, "r2SCAN": {"vacuum_step_hafnia_less_silica_eV": -1.292, "slab_gap_eV": 4.372, "highest_filled_state_shares": {"Si": 0.01, "O": 0.94, "Hf": 0.01, "Sc": 0.02, "Mg": 0.01}, "lowest_empty_state_shares": {"Si": 0.0, "O": 0.4, "Hf": 0.6, "Sc": 0.0, "Mg": 0.0}, "threshold_shift_V": -0.236, "largest_force_left_eV_per_angstrom": 0.102, "dopants": {"Mg": {"effective_coordination_number": 4.1, "oxygen_bond_angstrom": 1.976, "share_of_its_oxygens_on_Si": 0.69, "share_of_its_oxygens_on_Hf": 0.31}, "Sc": {"effective_coordination_number": 4.42, "oxygen_bond_angstrom": 2.034, "share_of_its_oxygens_on_Si": 0.53, "share_of_its_oxygens_on_Hf": 0.53}}, "Si_O_Si_bridges": 42, "oxygens_on_one_Si": 12, "O_O_bonds": 0}, "structure_from_the_learned_potentials": {"cell_angstrom": [10.5, 10.5, 28.0], "elements": "Si O O O O O O O O O Si O Si O O Si Si Si O O O O Si O O O O O Si O O Si O O O Si Si O O O O O O O O Si O Si O O Si Si Si O Si Si Si Si O O Si O O Si O O O Si O O Si O O O Hf Hf Hf O O Hf Hf O O O O Hf O O O Hf O O Hf O O O Hf O O Hf Hf Hf O Hf O O O O Hf O Hf O O O Hf Hf O O O O Hf O Hf O Hf O O O O Hf O O O O O O O Hf O O O O Hf Hf Sc O Sc O Mg Mg O O Mg O O Sc O Sc O Mg O O", "tags": "101111111000101100001001001001001111110001001000101111111000110011000111211211111111222211121212121221211221222221112122212122121222112111211222111111111111111111", "positions_angstrom": [[6.617, 9.783, 13.233], [1.604, 3.578, 8.424], [0.63, 2.137, 10.518], [2.88, 3.189, 10.883], [7.091, 10.042, 11.698], [8.417, 9.608, 9.527], [8.852, 1.608, 9.582], [4.266, 6.173, 10.579], [4.886, 3.034, 12.238], [5.848, 6.997, 8.787], [1.526, 3.075, 6.891], [8.261, 9.441, 5.16], [8.326, 6.753, 11.135], [1.726, 1.472, 6.826], [9.178, 5.592, 11.874], [0.297, 5.422, 12.116], [8.939, 3.014, 5.806], [4.393, 4.19, 6.833], [9.164, 0.213, 7.283], [5.529, 4.785, 5.775], [2.934, 1.779, 13.379], [5.599, 0.946, 5.989], [9.341, 0.075, 5.665], [4.635, 8.597, 11.185], [7.541, 5.536, 7.344], [2.897, 3.779, 6.228], [4.712, 6.191, 12.971], [0.413, 10.182, 5.404], [8.28, 0.438, 8.604], [0.468, 4.285, 13.345], [4.138, 5.215, 8.066], [7.196, 8.347, 5.792], [0.913, 4.805, 10.725], [8.987, 8.16, 11.642], [2.529, 9.552, 9.993], [3.403, 9.685, 11.363], [2.962, 9.211, 8.486], [5.809, 8.337, 13.348], [1.435, 9.415, 7.644], [3.192, 10.084, 5.755], [8.231, 4.339, 5.103], [9.001, 2.681, 12.092], [5.116, 2.912, 7.529], [6.744, 0.899, 8.318], [8.409, 6.671, 9.524], [7.1, 5.345, 5.785], [7.702, 2.66, 6.83], [7.386, 6.855, 8.288], [3.972, 0.714, 11.171], [7.171, 6.848, 5.104], [1.469, 3.428, 10.051], [4.349, 6.507, 8.999], [3.885, 6.082, 14.395], [6.768, 6.76, 11.522], [3.603, 2.067, 11.937], [8.542, 9.621, 11.129], [9.627, 1.754, 10.996], [1.708, 10.411, 6.387], [7.702, 8.119, 7.322], [9.097, 1.572, 5.014], [5.328, 7.348, 11.967], [1.589, 3.02, 15.467], [4.488, 10.1, 7.984], [6.295, 1.896, 7.127], [1.002, 6.747, 12.625], [4.782, 5.664, 15.633], [5.653, 8.899, 5.81], [4.717, 10.113, 6.375], [10.487, 3.394, 6.317], [3.016, 4.751, 13.825], [1.595, 4.355, 14.578], [3.345, 7.645, 8.411], [4.679, 6.019, 22.985], [4.067, 1.149, 18.243], [5.118, 5.832, 17.586], [6.118, 9.522, 21.459], [10.271, 2.465, 16.725], [3.878, 10.076, 15.902], [8.599, 8.196, 16.975], [7.85, 0.808, 18.774], [2.054, 7.733, 18.839], [4.438, 2.386, 15.713], [6.456, 2.502, 19.333], [6.347, 6.04, 19.319], [2.237, 6.021, 22.934], [0.867, 2.521, 21.453], [9.929, 9.521, 22.985], [5.003, 0.772, 21.167], [1.062, 6.032, 19.441], [5.336, 2.559, 17.501], [9.198, 0.705, 17.176], [10.252, 7.771, 21.171], [4.99, 9.762, 17.558], [5.004, 7.77, 21.172], [3.409, 9.252, 18.668], [10.253, 4.272, 21.169], [10.177, 9.471, 17.368], [2.237, 2.521, 22.927], [3.116, 7.465, 14.642], [8.783, 4.27, 22.562], [6.12, 2.521, 21.464], [7.794, 4.282, 18.897], [9.929, 6.02, 22.985], [7.546, 7.867, 18.724], [6.45, 0.764, 17.28], [5.003, 4.27, 21.171], [2.279, 0.769, 20.972], [8.774, 5.975, 18.364], [0.868, 6.022, 21.459], [2.237, 9.525, 22.932], [3.531, 4.268, 22.56], [7.488, 2.524, 22.941], [7.531, 4.266, 20.978], [7.109, 3.15, 14.421], [2.167, 4.393, 18.851], [10.099, 5.849, 16.727], [7.531, 0.776, 20.978], [1.473, 2.483, 19.331], [7.53, 7.771, 20.977], [4.678, 9.52, 22.983], [3.531, 0.769, 22.557], [8.947, 2.697, 18.536], [6.117, 6.02, 21.461], [3.342, 6.321, 18.324], [3.532, 7.769, 22.561], [7.488, 9.524, 22.932], [6.326, 9.566, 19.289], [2.281, 4.272, 20.973], [0.808, 7.669, 17.253], [8.782, 7.77, 22.561], [9.931, 2.519, 22.982], [10.252, 0.77, 21.167], [8.842, 9.494, 19.032], [0.676, 4.245, 17.591], [4.678, 2.518, 22.986], [4.006, 3.964, 18.118], [9.827, 1.842, 14.828], [2.263, 0.665, 18.836], [7.488, 6.022, 22.934], [1.329, 0.816, 17.026], [0.941, 9.564, 19.209], [2.28, 7.77, 20.977], [0.868, 9.521, 21.457], [8.783, 0.77, 22.562], [1.014, 7.54, 14.462], [9.316, 4.129, 15.966], [5.524, 2.313, 14.02], [6.512, 4.273, 17.352], [9.695, 0.166, 13.955], [4.043, 9.182, 14.188], [10.475, 9.273, 15.143], [5.515, 0.311, 13.742], [8.635, 8.247, 15.069], [2.718, 9.46, 12.775], [9.66, 0.2, 11.707], [2.792, 1.323, 15.36], [5.854, 7.82, 17.404], [8.928, 3.405, 13.989], [1.368, 5.665, 15.486], [3.964, 4.723, 11.802], [9.654, 6.667, 14.936], [7.964, 9.73, 14.1]]}, "structure_after_r2SCAN": {"cell_angstrom": [10.5, 10.5, 28.0], "elements": "Si O O O O O O O O O Si O Si O O Si Si Si O O O O Si O O O O O Si O O Si O O O Si Si O O O O O O O O Si O Si O O Si Si Si O Si Si Si Si O O Si O O Si O O O Si O O Si O O O Hf Hf Hf O O Hf Hf O O O O Hf O O O Hf O O Hf O O O Hf O O Hf Hf Hf O Hf O O O O Hf O Hf O O O Hf Hf O O O O Hf O Hf O Hf O O O O Hf O O O O O O O Hf O O O O Hf Hf Sc O Sc O Mg Mg O O Mg O O Sc O Sc O Mg O O", "tags": "101111111000101100001001001001001111110001001000101111111000110011000111211211111111222211121212121221211221222221112122212122121222112111211222111111111111111111", "positions_angstrom": [[6.587, 9.909, 13.128], [1.604, 3.578, 8.424], [0.608, 2.227, 10.552], [2.86, 3.308, 10.841], [7.081, 10.151, 11.6], [8.462, 9.615, 9.512], [8.858, 1.634, 9.544], [4.235, 6.269, 10.547], [4.916, 3.122, 12.103], [5.848, 6.997, 8.787], [1.526, 3.075, 6.891], [8.261, 9.441, 5.16], [8.303, 6.826, 11.118], [1.726, 1.472, 6.826], [9.157, 5.671, 11.868], [0.291, 5.538, 12.039], [8.939, 3.014, 5.806], [4.393, 4.19, 6.833], [9.164, 0.213, 7.283], [5.529, 4.785, 5.775], [2.96, 1.899, 13.277], [5.599, 0.946, 5.989], [9.341, 0.075, 5.665], [4.632, 8.704, 11.084], [7.541, 5.536, 7.344], [2.897, 3.779, 6.228], [4.724, 6.299, 12.9], [0.413, 10.182, 5.404], [8.28, 0.438, 8.604], [0.478, 4.4, 13.25], [4.138, 5.215, 8.066], [7.196, 8.347, 5.792], [0.862, 4.902, 10.64], [8.944, 8.227, 11.662], [2.494, 9.592, 9.95], [3.397, 9.785, 11.285], [2.96, 9.227, 8.465], [5.798, 8.458, 13.249], [1.435, 9.415, 7.644], [3.192, 10.084, 5.755], [8.231, 4.339, 5.103], [8.918, 2.761, 12.03], [5.116, 2.912, 7.529], [6.744, 0.899, 8.318], [8.424, 6.707, 9.513], [7.1, 5.345, 5.785], [7.702, 2.66, 6.83], [7.386, 6.855, 8.288], [3.945, 0.815, 11.044], [7.171, 6.848, 5.104], [1.436, 3.504, 10.04], [4.337, 6.536, 8.959], [3.884, 6.218, 14.304], [6.739, 6.829, 11.454], [3.619, 2.165, 11.83], [8.549, 9.688, 11.11], [9.594, 1.829, 10.97], [1.708, 10.411, 6.387], [7.702, 8.119, 7.322], [9.097, 1.572, 5.014], [5.304, 7.451, 11.877], [1.59, 3.17, 15.364], [4.488, 10.1, 7.984], [6.295, 1.896, 7.127], [1.012, 6.864, 12.513], [4.799, 5.819, 15.529], [5.653, 8.899, 5.81], [4.717, 10.113, 6.375], [10.487, 3.394, 6.317], [3.03, 4.872, 13.744], [1.596, 4.502, 14.477], [3.339, 7.662, 8.357], [4.695, 6.221, 22.837], [4.072, 1.342, 18.122], [5.116, 6.017, 17.468], [6.133, 9.724, 21.311], [10.27, 2.65, 16.608], [3.865, 10.232, 15.797], [8.594, 8.361, 16.829], [7.848, 0.994, 18.631], [2.056, 7.93, 18.687], [4.43, 2.541, 15.593], [6.462, 2.697, 19.191], [6.35, 6.234, 19.18], [2.253, 6.223, 22.786], [0.883, 2.723, 21.305], [9.945, 9.723, 22.837], [5.019, 0.974, 21.019], [1.065, 6.236, 19.292], [5.334, 2.754, 17.366], [9.204, 0.889, 17.052], [10.268, 7.973, 21.023], [4.991, 9.954, 17.441], [5.02, 7.972, 21.024], [3.41, 9.452, 18.549], [10.269, 4.474, 21.021], [10.173, 9.649, 17.221], [2.253, 2.724, 22.779], [3.114, 7.6, 14.532], [8.799, 4.472, 22.414], [6.136, 2.723, 21.316], [7.798, 4.469, 18.75], [9.945, 6.222, 22.837], [7.548, 8.05, 18.573], [6.452, 0.956, 17.138], [5.019, 4.472, 21.023], [2.294, 0.971, 20.824], [8.78, 6.165, 18.244], [0.884, 6.224, 21.311], [2.253, 9.727, 22.784], [3.547, 4.471, 22.411], [7.504, 2.726, 22.793], [7.547, 4.468, 20.83], [7.064, 3.359, 14.333], [2.171, 4.596, 18.711], [10.101, 6.028, 16.6], [7.546, 0.978, 20.83], [1.473, 2.679, 19.183], [7.546, 7.973, 20.829], [4.694, 9.722, 22.835], [3.547, 0.971, 22.409], [8.95, 2.883, 18.414], [6.133, 6.222, 21.313], [3.32, 6.511, 18.149], [3.548, 7.971, 22.412], [7.504, 9.726, 22.784], [6.333, 9.77, 19.148], [2.297, 4.474, 20.825], [0.818, 7.86, 17.094], [8.798, 7.972, 22.413], [9.947, 2.722, 22.834], [10.268, 0.972, 21.019], [8.84, 9.67, 18.884], [0.678, 4.438, 17.464], [4.694, 2.72, 22.838], [4.014, 4.161, 17.994], [9.79, 2.041, 14.728], [2.264, 0.856, 18.696], [7.504, 6.224, 22.786], [1.334, 0.992, 16.886], [0.938, 9.757, 19.059], [2.296, 7.972, 20.829], [0.884, 9.723, 21.309], [8.799, 0.972, 22.414], [1.015, 7.714, 14.337], [9.296, 4.316, 15.861], [5.519, 2.455, 13.912], [6.512, 4.461, 17.218], [9.646, 0.354, 13.889], [4.043, 9.32, 14.101], [10.457, 9.447, 15.016], [5.488, 0.448, 13.616], [8.623, 8.381, 14.924], [2.72, 9.584, 12.702], [9.65, 0.28, 11.686], [2.787, 1.472, 15.255], [5.847, 8.014, 17.276], [8.884, 3.607, 13.89], [1.365, 5.826, 15.36], [3.975, 4.814, 11.76], [9.676, 6.83, 14.799], [7.925, 9.89, 14.011]]}, "run_times": ["melt and quench of 2 cells with the learned potential PET-MAD, 64 runs (162 atoms): 2,001 to 4,975 s each on 4 vCPUs (AMD EPYC, Intel Xeon).", "r²SCAN relaxation, 128 runs (162 atoms): 108 to 693 s each on 16 vCPUs (AMD EPYC, Intel Xeon).", "HSE06 single point, 4 runs (162 atoms): 415 to 692 s each on 16 vCPUs (AMD EPYC)."]}